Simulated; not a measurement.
{"material": "amorphous ZnSnO₃", "defect": "interstitial Cu", "method": "These results are calculated by density functional theory, in the hybrid HSE06 unless a key names another functional. The film is modelled by 6 periodic cells, with no surface, which were chosen from 8 for a low energy and a wide gap. First the learned potential PET-MAD-S 1.6 quenched them from the melt at about 60 K/ps, with springs to keep hot anions from pairing. r²SCAN then aged each by keeping whichever of over 100 local disturbances lowered it, and r²SCAN+rVV10 relaxed it to zero stress. Plain r²SCAN then relaxed its atoms once more. Each site is a random hollow of a cell. The film only relaxes about the defect, and isn't melted or annealed with it, so an impurity that was there during growth may be bonded otherwise. The search can move the defect by a bond or more, and to another place at each charge. Our plane-wave PAW DFT code relaxed each charge at fixed volume and spin, first in r²SCAN (500 eV) from distorted starts and from the neighbouring charges' structures, and then in HSE06 (450 eV) from the best of those, at the k-point (¼, ¼, ¼), with Γ too for the band edges. Spin–orbit coupling and zero-point motion are left out. Charged cells have Kumagai and Oba's correction, and vertical levels that of Gake et al., both in our own code, with the film's dielectric constants from perturbation theory in r²SCAN, at Γ in one to three of its cells.", "known_error": "In our tests, mostly on vacancies, H and main-group guests in oxides and nitrides, a site's thermodynamic level in HSE06 moved by 0.05 eV in VASP at the same structures (root mean square), by 0.2 in a cell four times as large, and by 0.2 with 60% more starts, which moved a mean of six sites by 0.1. Most hardly moved, and a few by 1 eV or more. Those starts moved HSE06's vertical levels by 0.4 eV, and formation energies in both HSE06 and r²SCAN by 0.2, apart from two sites in Si₃N₄. Where we compared them, HSE06's gaps of such cells lay from about 1.5 eV under measured ones (SiO₂ and AlN) to about 1 over (Nb₂O₅), so whether a level near an edge is in a real film's gap isn't settled.", "check_against_measurements": "In HSE06, eleven vertical levels in amorphous oxides were 0.9 eV from measured absorption, photoemission and detrapping energies (root mean square), which misses our bar of 0.6, though an absorption also has the attraction that these leave out. The error in a change was 1.2 eV, against 2.1 for predicting none. HSE06's thermodynamic levels in two silicate glasses failed against redox potentials in melts: under 80% of pairs were in order, and changes were worse than predicting none. A melt compensates each charge and these cells don't, and the errors follow the defect's charge, by about 1 eV for each unit.", "definitions": "A level is the Fermi level at which two relaxed charges are equal in energy, whatever barrier lies between them. A vertical level keeps the atoms of its first charge, and has no attraction between electron and hole. Each method's edges are its own highest filled and lowest empty levels of the same cell with nothing added. They can be tail states, and they and the film's own traps can lie on the miscoordinated atoms that a fast quench leaves. U is the level at which a charge gains an electron less that at which it loses one. It is given only at sites where every carrier is on or beside the defect, and the spin on the Cu changes in both steps with no bond between anions made or broken, so its mean needn't be the difference of the mean levels. A carrier counts as spread if under about half of it lies in a sphere of 15 atoms' volume. So small a cell can't hold a shallow, hydrogen-like state. A state with no unpaired electron is spin-restricted. Each method has its own state of each charge, which is the lowest that it found, except that one with a spread carrier has to be 0.7 eV lower to count, and one with a carrier trapped elsewhere 0.5 eV. Charges that weren't tried can be lower, as the film itself can trap further carriers. A bond is any contact within 0.45 Å of the covalent radii's sum that no third atom bridges at over 80°. Formation energies have the Fermi level at the method's own valence edge, and exchange atoms with fcc Cu. They leave out what the glass itself gained, where undoing the defect shows a gain. If the Cu held all the change, its formal valence would be the charge. An atom's spin or share is that in its Voronoi cell.", "charges_tried": ["+3", "+2", "+1", "0", "−1"], "site": "3 of 6", "place_angstrom": [2.55, 7.73, 1.23], "the_host_cells_atoms_by_number_of_bonds_in_r2scan": {"O": {"2": 1, "3": 41, "4": 21}, "Sn": {"5": 8, "6": 13}, "Zn": {"3": 1, "4": 14, "5": 4, "6": 2}}, "structure_before_relaxing_made_from_the_r2scan_host": {"lattice_angstrom": [[10.747, 0.144, -0.182], [0.147, 10.526, 0.049], [-0.184, 0.046, 11.18]], "positions_angstrom": {"O1": [6.82, 2.32, 3.03], "O2": [4.35, 3.52, 1.99], "O3": [1.56, 0.94, 6.04], "O4": [7.08, 4.97, 2.16], "O5": [7.14, 5.18, 10.19], "O6": [6.42, 7.55, 11.11], "O7": [0.71, 6.9, 3.34], "O8": [3.23, 8.12, 7.2], "O9": [0.74, 7.63, 8.94], "O10": [10.51, 2.65, 7.23], "O11": [6.97, 9.9, 4.93], "O12": [10.38, 9.88, 4.13], "O13": [8.14, 3.71, 7.45], "O14": [9.22, 7.09, 1.08], "O15": [3.57, 2.72, 4.44], "O16": [8.65, 7.45, 4.79], "O17": [3.98, 8.42, 2.37], "O18": [5.56, 3.56, 8.51], "O19": [9.0, 10.28, 1.5], "O20": [3.34, 8.8, 10.35], "O21": [5.9, 2.5, 5.88], "O22": [1.92, 6.29, 5.55], "O23": [2.6, 9.15, 4.46], "O24": [1.3, 2.21, 9.91], "O25": [6.49, 4.95, 4.73], "O26": [5.84, 9.94, 0.78], "O27": [9.66, 2.1, 3.39], "O28": [3.05, 2.8, 7.58], "O29": [10.32, 4.84, 9.75], "O30": [8.89, 2.28, 9.84], "O31": [3.14, 5.52, 3.11], "O32": [10.57, 8.87, 6.55], "O33": [1.15, 9.35, 1.92], "O34": [1.94, 5.27, 8.32], "O35": [4.54, 6.24, 0.67], "O36": [6.33, 1.92, 11.17], "O37": [4.6, 0.31, 3.54], "O38": [4.3, 4.94, 6.59], "O39": [1.01, 3.81, 4.9], "O40": [1.94, 10.29, 8.63], "O41": [1.55, 3.63, 1.38], "O42": [9.92, 10.72, 8.69], "O43": [3.38, 4.0, 10.57], "O44": [7.91, 9.71, 10.26], "O45": [10.13, 5.88, 6.5], "O46": [10.47, 9.08, 10.67], "O47": [4.6, 10.59, 6.8], "O48": [6.67, 6.29, 7.18], "O49": [10.79, 1.36, 0.62], "O50": [6.79, 7.93, 2.67], "O51": [8.1, 8.82, 7.16], "O52": [8.65, 0.95, 5.89], "O53": [4.24, 0.82, 9.42], "O54": [1.63, 6.42, 0.53], "O55": [9.17, 5.02, 3.72], "O56": [5.76, 8.98, 8.79], "O57": [9.34, 3.94, 0.85], "O58": [4.66, 6.38, 8.94], "O59": [1.47, 1.1, 3.34], "O60": [4.83, 7.46, 4.8], "O61": [6.83, 0.99, 8.24], "O62": [3.39, 1.13, 1.27], "O63": [8.62, 7.1, 9.06], "Sn64": [8.69, 1.75, 7.75], "Sn65": [4.8, 8.21, 0.55], "Sn66": [8.45, 3.46, 2.54], "Sn67": [10.47, 0.45, 2.45], "Sn68": [0.3, 7.62, 1.49], "Sn69": [7.52, 6.29, 3.62], "Sn70": [10.86, 5.73, 4.62], "Sn71": [1.47, 1.63, 7.98], "Sn72": [6.08, 0.25, 10.08], "Sn73": [10.66, 3.22, 10.93], "Sn74": [2.84, 7.24, 4.0], "Sn75": [9.73, 8.71, 8.5], "Sn76": [3.09, 5.03, 1.15], "Sn77": [2.69, 2.49, 2.64], "Sn78": [3.8, 9.54, 8.42], "Sn79": [9.28, 0.36, 10.7], "Sn80": [6.56, 6.97, 9.16], "Sn81": [8.96, 9.43, 5.39], "Sn82": [5.5, 9.03, 3.79], "Sn83": [6.33, 4.29, 6.68], "Sn84": [3.76, 4.58, 8.67], "Zn85": [6.49, 9.94, 7.06], "Zn86": [1.63, 7.0, 7.34], "Zn87": [8.45, 6.78, 6.69], "Zn88": [1.22, 9.57, 5.7], "Zn89": [3.29, 12.52, 10.73], "Zn90": [3.48, 0.83, 5.2], "Zn91": [1.49, 9.11, 10.17], "Zn92": [2.88, 10.1, 2.59], "Zn93": [0.2, 2.08, 5.11], "Zn94": [7.9, 8.67, 1.0], "Zn95": [4.91, 1.86, 7.58], "Zn96": [9.08, 5.74, -0.34], "Zn97": [4.62, 6.89, 6.7], "Zn98": [2.78, 4.05, 5.71], "Zn99": [1.08, 5.97, 9.87], "Zn100": [5.31, 3.67, 3.74], "Zn101": [6.99, 3.27, 9.94], "Zn102": [7.03, 1.41, 4.76], "Zn103": [5.46, 1.4, 1.66], "Zn104": [10.04, 4.49, 7.8], "Zn105": [6.26, 5.5, 0.57], "Cu106": [2.55, 7.73, 1.23]}}, "gap_in_hse06_ev": 2.51, "gap_in_r2scan_ev": 1.28, "levels": [{"charges": "+3/+2", "above_valence_edge_in_hse06_ev": 0.09, "below_conduction_edge_in_hse06_ev": 2.42, "above_valence_edge_in_r2scan_ev": -0.14}, {"charges": "+2/+1", "above_valence_edge_in_hse06_ev": 2.21, "below_conduction_edge_in_hse06_ev": 0.3, "above_valence_edge_in_r2scan_ev": 1.08}, {"charges": "+1/0", "above_valence_edge_in_hse06_ev": null, "below_conduction_edge_in_hse06_ev": null, "notes_on_hse06": ["Here there is no value, as a carrier is spread over the cell at charge 0."]}, {"charges": "0/−1", "above_valence_edge_in_hse06_ev": null, "below_conduction_edge_in_hse06_ev": null, "notes_on_hse06": ["Here there is no value, as a carrier is spread over the cell at charge 0 and −1."]}], "vertical_levels": [{"from_charge": "+3", "to_charge": "+2", "above_valence_edge_in_hse06_ev": 1.09, "below_conduction_edge_in_hse06_ev": 1.41}, {"from_charge": "+2", "to_charge": "+3", "above_valence_edge_in_hse06_ev": -0.73, "below_conduction_edge_in_hse06_ev": 3.24, "notes_on_hse06": ["Here it lies within the valence band."]}, {"from_charge": "+1", "to_charge": "+2", "above_valence_edge_in_hse06_ev": 0.66, "below_conduction_edge_in_hse06_ev": 1.84}], "u_by_charge_in_hse06_ev": {"+2": 2.12}, "states_in_hse06": [{"charge": "+3", "unpaired_electrons": 2, "carriers": "on or beside the defect", "lowest_of_the_charges_tried_at_fermi_levels": "below 0.09 eV", "formation_energy_in_r2scan_ev": -1.37, "correction_included_in_hse06_ev": 1.68, "bonds_of_the_added_Cu": "O at 1.87, O at 1.88, O at 1.91, O at 1.94, O at 2.19 Å", "atoms_with_most_spin": [{"atom": "Cu106", "spin": 0.95}, {"atom": "O8", "spin": 0.39, "from_the_added_atom_angstrom": 1.9, "bonds": "Cu at 1.91, Zn at 2.01, Sn at 2.04 Å"}, {"atom": "O58", "spin": 0.24, "from_the_added_atom_angstrom": 1.9, "bonds": "Cu at 1.88, Sn at 2.09, Sn at 2.12 Å"}, {"atom": "O34", "spin": 0.21, "from_the_added_atom_angstrom": 1.9, "bonds": "Cu at 1.87, Zn at 1.99, Sn at 2.02, Zn at 2.30 Å"}], "other_minima": [{"uncorrected_energy_over_this_in_hse06_ev": 0.19, "unpaired_electrons": 0}], "unpaired_electrons_tried_in_either_method": [0, 2], "starts": {"HSE06": 2, "r²SCAN": 27}, "largest_force_ev_per_angstrom": 0.011, "relaxed_positions_of_atoms_that_moved_over_0.15_angstrom": {"O8": [3.28, 7.97, 7.51], "O34": [2.17, 5.57, 8.53], "Sn78": [3.87, 9.71, 8.4], "Sn84": [3.8, 4.4, 8.67], "Zn86": [1.17, 7.07, 7.12], "Zn88": [1.15, 9.69, 5.62], "Zn91": [1.49, 9.38, 10.26], "Zn96": [9.02, 5.66, -0.22], "Zn98": [2.82, 4.23, 5.51], "Zn99": [0.79, 5.96, 9.91], "Cu106": [3.16, 7.07, -1.98]}}, {"charge": "+2", "unpaired_electrons": 1, "carriers": "on or beside the defect", "lowest_of_the_charges_tried_at_fermi_levels": "above 0.09 eV and below 2.21 eV", "formation_energy_in_r2scan_ev": -1.5, "correction_included_in_hse06_ev": 0.86, "bonds_of_the_added_Cu": "O at 1.90, O at 1.92, O at 1.93, O at 2.19, O at 2.27 Å", "atoms_with_most_spin": [{"atom": "Cu106", "spin": 0.72}], "unpaired_electrons_tried_in_either_method": [1], "starts": {"HSE06": 2, "r²SCAN": 21}, "largest_force_ev_per_angstrom": 0.007, "relaxed_positions_of_atoms_that_moved_over_0.15_angstrom": {"O8": [3.23, 8.06, 7.38], "O34": [2.16, 5.56, 8.54], "O58": [4.7, 6.28, 9.06], "Sn84": [3.81, 4.43, 8.67], "Zn86": [1.36, 7.17, 7.16], "Zn91": [1.48, 9.35, 10.25], "Zn96": [9.03, 5.66, -0.22], "Zn98": [2.81, 4.17, 5.59], "Zn99": [0.79, 5.95, 9.89], "Cu106": [3.16, 7.04, -1.85]}}, {"charge": "+1", "unpaired_electrons": 0, "carriers": "on or beside the defect", "lowest_of_the_charges_tried_at_fermi_levels": "above 2.21 eV", "formation_energy_in_r2scan_ev": -0.42, "correction_included_in_hse06_ev": 0.27, "bonds_of_the_added_Cu": "O at 1.83, O at 1.88, Zn at 2.42, Zn at 2.96 Å", "other_minima": [{"uncorrected_energy_over_this_in_hse06_ev": 0.07, "unpaired_electrons": 0}], "unpaired_electrons_tried_in_either_method": [0, 2], "starts": {"HSE06": 2, "r²SCAN": 16}, "largest_force_ev_per_angstrom": 0.012, "relaxed_positions_of_atoms_that_moved_over_0.15_angstrom": {"O2": [4.02, 3.5, 2.03], "O15": [3.56, 2.86, 4.57], "O24": [1.09, 2.19, 9.87], "O26": [6.03, 9.88, 0.83], "O31": [2.88, 5.47, 3.1], "O35": [4.54, 6.28, 0.87], "O36": [6.1, 2.03, 11.12], "O39": [0.98, 3.79, 4.66], "O41": [1.38, 3.81, 1.37], "O43": [3.38, 4.15, 10.6], "O53": [4.34, 0.72, 9.3], "O57": [9.19, 3.92, 0.82], "O59": [1.55, 1.25, 3.21], "O62": [3.66, 0.86, 1.14], "Sn76": [2.99, 5.13, 1.11], "Sn77": [2.24, 3.11, 3.1], "Zn89": [4.34, 13.1, 11.45], "Zn92": [2.92, 10.26, 2.6], "Zn93": [-0.05, 2.06, 5.28], "Zn98": [2.72, 4.11, 5.91], "Zn103": [5.54, 0.99, 1.93], "Cu106": [2.53, 11.72, -0.09]}}, {"charge": "0", "unpaired_electrons": 1, "carriers": "some spread over the cell", "bonds_of_the_added_Cu": "O at 1.83, O at 1.88, Zn at 2.43, Zn at 2.95 Å", "atoms_with_most_spin": [{"atom": "Sn69", "spin": 0.03, "from_the_added_atom_angstrom": 8.1, "bonds": "O at 2.01, O at 2.01, O at 2.03, O at 2.04, O at 2.07 Å"}], "other_minima": [{"uncorrected_energy_over_this_in_hse06_ev": 0.11, "unpaired_electrons": 1}], "unpaired_electrons_tried_in_either_method": [1], "starts": {"HSE06": 3, "r²SCAN": 19}, "largest_force_ev_per_angstrom": 0.01, "relaxed_positions_of_atoms_that_moved_over_0.15_angstrom": {"O2": [4.02, 3.48, 2.02], "O4": [6.96, 4.9, 2.2], "O15": [3.56, 2.87, 4.58], "O24": [1.09, 2.2, 9.86], "O26": [6.03, 9.87, 0.82], "O31": [2.87, 5.45, 3.1], "O35": [4.54, 6.28, 0.88], "O36": [6.1, 2.02, 11.12], "O39": [0.96, 3.79, 4.67], "O41": [1.37, 3.8, 1.36], "O53": [4.34, 0.71, 9.3], "O57": [9.19, 3.93, 0.82], "O59": [1.56, 1.26, 3.21], "O62": [3.66, 0.84, 1.12], "Sn77": [2.23, 3.13, 3.11], "Zn89": [4.35, 13.08, 11.45], "Zn92": [2.93, 10.26, 2.6], "Zn93": [-0.06, 2.06, 5.29], "Zn98": [2.7, 4.12, 5.91], "Zn103": [5.54, 0.98, 1.94], "Cu106": [2.53, 11.72, -0.09]}}, {"charge": "−1", "unpaired_electrons": 0, "carriers": "some spread over the cell", "bonds_of_the_added_Cu": "O at 1.83, O at 1.88, Zn at 2.43, Zn at 2.94 Å", "other_minima": [{"uncorrected_energy_over_this_in_hse06_ev": 0.12, "unpaired_electrons": 0}], "unpaired_electrons_tried_in_either_method": [0], "starts": {"HSE06": 3, "r²SCAN": 18}, "largest_force_ev_per_angstrom": 0.01, "relaxed_positions_of_atoms_that_moved_over_0.15_angstrom": {"O2": [4.03, 3.47, 2.02], "O4": [6.94, 4.89, 2.21], "O15": [3.57, 2.88, 4.6], "O24": [1.09, 2.2, 9.87], "O26": [6.04, 9.87, 0.82], "O31": [2.86, 5.43, 3.1], "O35": [4.55, 6.28, 0.89], "O36": [6.11, 2.02, 11.11], "O39": [0.95, 3.8, 4.69], "O41": [1.37, 3.8, 1.36], "O53": [4.35, 0.71, 9.3], "O57": [9.19, 3.94, 0.82], "O59": [1.57, 1.27, 3.21], "O62": [3.67, 0.82, 1.11], "Sn77": [2.23, 3.15, 3.13], "Zn89": [4.35, 13.07, 11.46], "Zn92": [2.93, 10.26, 2.61], "Zn93": [-0.07, 2.07, 5.3], "Zn98": [2.7, 4.13, 5.92], "Zn103": [5.54, 0.97, 1.95], "Cu106": [2.53, 11.71, -0.08]}}]}